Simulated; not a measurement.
{"formula": "Au5Sn", "space_group": "R32", "property": "shifts of the vibrations at Γ with pressure", "method": {"name": "harmonic modes at Γ, from force constants by perturbation theory in r²SCAN, in cells with 2% less and more volume, with the shape and atoms relaxed", "program": "The DFT code, with our own scripts for the modes and their slopes", "known_error": "In our only test on a metal, Sb, the slope was nearly twice the measured one, while in 14 insulators without moments, half of 62 measured slopes, all under 10 cm⁻¹ per GPa, were met within 0.4."}, "notes": ["A Grüneisen parameter is −d ln ν/d ln V, and a slope is that times the frequency over the bulk modulus, both at zero pressure and 0 K.", "Under 50 cm⁻¹ neither a Grüneisen parameter nor a slope counts as a value, since a small error in the forces can change them much.", "In our tests, two codes' Grüneisen parameters differed by up to 0.15 for lines above 170 cm⁻¹, and mostly by up to 0.4 for those from 90 to 150, and none under 90 was compared. For a line near 90 cm⁻¹ that pressure softens fast, they were −5.9 and −4.4.", "In our tests on 20 non-magnetic metals in r²SCAN, 1.5 times the k-points along each axis changed the highest line's Grüneisen parameter by 3% or less in 18, and by 10 and 14% in the other two.", "The k-points can move a metal's low modes far: in our tests a denser mesh raised one by half in one metal, and made a large imaginary one real in another.", "The values leave out spin–orbit coupling."], "caution": "Some of these results are doubtful; see the notes after them.", "values": {"highest_mode_slope_cm-1_per_GPa": 3.3, "highest_mode_gruneisen_parameter": 3.2, "least_gruneisen_parameter_of_modes_from_50_cm-1": 3.2, "modes": [{"frequency_cm-1": 34, "symmetry": "E", "allowed_in": "Raman and infrared", "gruneisen_parameter": null, "slope_cm-1_per_GPa": null, "kinetic_energy_and_motion": "Au 99%"}, {"frequency_cm-1": 53, "symmetry": "A2", "allowed_in": "infrared", "gruneisen_parameter": 5.3, "slope_cm-1_per_GPa": 2.2, "kinetic_energy_and_motion": "Au 67%, Sn 33%"}, {"frequency_cm-1": 54, "symmetry": "E", "allowed_in": "Raman and infrared", "gruneisen_parameter": 3.9, "slope_cm-1_per_GPa": 1.6, "kinetic_energy_and_motion": "Au 85%, Sn 15%"}, {"frequency_cm-1": 54, "symmetry": "A1", "allowed_in": "Raman", "gruneisen_parameter": 3.7, "slope_cm-1_per_GPa": 1.6, "kinetic_energy_and_motion": "Au 100%"}, {"frequency_cm-1": 80, "symmetry": "E", "allowed_in": "Raman and infrared", "gruneisen_parameter": 4.2, "slope_cm-1_per_GPa": 2.6, "kinetic_energy_and_motion": "Au 91%"}, {"frequency_cm-1": 95, "symmetry": "E", "allowed_in": "Raman and infrared", "gruneisen_parameter": 3.8, "slope_cm-1_per_GPa": 2.8, "kinetic_energy_and_motion": "Au 71%, Sn 29%"}, {"frequency_cm-1": 101, "symmetry": "A2", "allowed_in": "infrared", "gruneisen_parameter": 4.2, "slope_cm-1_per_GPa": 3.3, "kinetic_energy_and_motion": "Au 66%, Sn 34%"}, {"frequency_cm-1": 106, "symmetry": "A1", "allowed_in": "Raman", "gruneisen_parameter": 3.4, "slope_cm-1_per_GPa": 2.8, "kinetic_energy_and_motion": "Au 100%"}, {"frequency_cm-1": 107, "symmetry": "E", "allowed_in": "Raman and infrared", "gruneisen_parameter": 3.6, "slope_cm-1_per_GPa": 3.0, "kinetic_energy_and_motion": "Au 65%, Sn 35%"}, {"frequency_cm-1": 132, "symmetry": "A2", "allowed_in": "infrared", "gruneisen_parameter": 3.2, "slope_cm-1_per_GPa": 3.3, "kinetic_energy_and_motion": "Au 78%, Sn 22%"}], "bulk_modulus_GPa": 129, "percent_change_of_axes_for_1_percent_of_volume": {"a": 0.33, "c": 0.34}}, "structure": {"cell": {"a": 5.133, "c": 14.511}, "sites": [["Au", "6c", 0, 0, 0.1698], ["Au", "9d", 0.6716, 0, 0], ["Sn", "3b", 0, 0, 0.5]], "relaxed_in": "r²SCAN", "starting_structure": "a measured one from the Crystallography Open Database"}, "ground_state": {"method": "r²SCAN", "program": "dft", "energy_above_hull_meV_per_atom": 36, "magnetic_order": "none"}, "notes_on_the_results": {"notes": ["If it's really a metal, free electrons largely hide the infrared lines.", "A separate calculation of its harmonic spectrum, by frozen waves, found no imaginary mode at its own wavevectors."]}, "run_times": {"this_property": ["r²SCAN relaxation in a fixed cell, 7 runs (6 atoms, 800 k-points): from 8 s (1 step) to 23 s (3 steps) on 16 vCPUs (Intel Xeon), summing to 1.7 min.", "r²SCAN DFPT Γ-point phonons with their ground state, 3 runs (6 atoms, 800 k-points): 13 to 17 min each on 16 vCPUs (Intel Xeon), summing to 44 min.", "Together these used 12 vCPU-hours."]}}